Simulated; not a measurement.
{"formula": "Sr3La3ScSe8", "space_group": "R-3m", "property": "electric field gradients and quadrupole couplings", "method": {"name": "r²SCAN+rVV10", "program": "dft", "known_error": "In our tests on 74 crystals, 83 quadrupole couplings of various elements lay typically 10% from the measured ones, and within 25% four times in five, though small ones can be far off."}, "notes": ["The gradients are for atoms at rest. Vzz is the tensor's principal value of largest size. A coupling is the size of eQVzz/h, for the isotope's tabulated quadrupole moment Q (Stone, IAEA, INDC(NDS)-0833, 2021). A site's number counts its element's sites in the structure's order."], "caution": "Some of these results are doubtful; see the notes after them.", "structure": {"cell": {"a": 8.529, "c": 21.434}, "sites": [["Sr", "9d", 0.5, 0, 0.5], ["La", "9e", 0.5, 0, 0], ["Sc", "3a", 0, 0, 0], ["Se", "6c", 0, 0, 0.2508], ["Se", "18h", 0.1548, 0.8452, 0.0753]], "relaxed_in": "r²SCAN+rVV10", "starting_structure": "a calculated one from the Alexandria database"}, "values": {"sites": {"Sr": {"Vzz_1e21_V_per_m2": -1.79, "asymmetry": 0.86, "isotope": "87Sr", "quadrupole_coupling_size_MHz": 13.2, "highest_NQR_line_MHz": 2.06}, "La": {"Vzz_1e21_V_per_m2": -3.46, "asymmetry": 0.39, "isotope": "139La", "quadrupole_coupling_size_MHz": 17.2, "highest_NQR_line_MHz": 3.64}, "Sc": {"Vzz_1e21_V_per_m2": -0.4, "asymmetry": 0.0, "Vzz_axis": "along c", "isotope": "45Sc", "quadrupole_coupling_size_MHz": 2.11, "highest_NQR_line_MHz": 0.452}, "Se1": {"Vzz_1e21_V_per_m2": 0.25, "asymmetry": 0.0}, "Se2": {"Vzz_1e21_V_per_m2": 2.95, "asymmetry": 0.15}}}, "ground_state": {"method": "r²SCAN+rVV10", "program": "dft", "energy_above_hull_meV_per_atom": 68, "magnetic_order": "none"}, "notes_on_the_results": {"notes": ["At Sr, La, Se1 and Se2, a coarser mesh of k-points may change the gradient by up to a quarter, or by 0.04 × 10²¹ V/m² where it is small.", "Where the asymmetry is near 1, Vzz's sign and axis say little.", "The remaining notes are on the crystal's structure and ground state.", "The ground state's Fermi level lies about 0.7 eV above a gap of about 1.8 eV, with 2 electrons between them for every 15 atoms."]}, "run_times": {"this_property": ["r²SCAN+rVV10 single point with electric field gradients, 2 runs (15 atoms): 20 s (6×6×6 k-mesh) and 30 s (432 k-points) on 16 vCPUs (Intel Xeon)."]}}